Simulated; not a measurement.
{"formula": "Li4MgReO6", "space_group": "C2", "property": "refractive index and optical absorption", "method": {"name": "r²SCAN by independent particles, moved to HSE06's gap, without excitons, local fields, phonons or spin–orbit coupling", "program": "dft", "known_error": "We have no test on magnets, and in our tests on 54 other crystals with direct gaps over 1.2 eV, it missed the refractive index measured below the gap by 3% on average."}, "notes": ["Spin–orbit coupling, which is left out, may change the gap and this spectrum.", "The onsets share the error of HSE06's gap. In our one test on a magnet of a 4d or 5d metal HSE06's gap was about 2 eV wider than the measured one, and in 44 magnetic insulators of 3d metals it missed by 0.7 eV on average.", "The remaining notes are on the crystal's structure and ground state.", "The magnetic orders were compared without spin–orbit coupling, which is strong on Re, and can change which is lowest.", "r²SCAN can choose the wrong magnetic order, or give one to a crystal that really has none."], "caution": "Some of these results are doubtful; see the notes after them.", "structure": {"cell": {"a": 5.071, "b": 8.881, "c": 5.042, "beta": 109.24}, "sites": [["Li", "2a", 0, 0, 0], ["Li", "2a", 0, 0.3121, 0], ["Li", "2a", 0, 0.6736, 0], ["Li", "2b", 0, 0.1683, 0.5], ["Mg", "2b", 0, 0.8257, 0.5], ["Re", "2b", 0, 0.4963, 0.5], ["O", "4c", 0.2285, 0.6542, 0.7371], ["O", "4c", 0.2301, 0.4918, 0.2775], ["O", "4c", 0.2403, 0.341, 0.7354]], "relaxed_in": "r²SCAN", "starting_structure": "a calculated one from the Open Quantum Materials Database"}, "values": {"refractive_index_at_long_wavelengths": 2.22, "electronic_permittivity": 4.93, "refractive_index_at_589_nm": 1.06, "refractive_index_at_589_nm_by_polarisation": {"along b": 0.2, "along a": 0.8, "perpendicular to the ab plane": 2.18}, "birefringence_at_long_wavelengths": 0.325, "birefringence_at_589_nm": 1.982, "abbe_number": null, "onset_of_direct_absorption_at_1_per_μm_eV": 1.75, "onset_above_band_gap_eV": 0.06, "onset_of_direct_absorption_at_10_per_μm_eV": 1.78, "direct_absorption_at_589_nm_per_μm": 20, "efficiency_of_an_ideal_solar_cell_0.5_μm_thick_by_direct_absorption_percent": 20.8}, "ground_state": {"method": "r²SCAN", "program": "dft", "energy_above_hull_meV_per_atom": 24, "magnetic_order": "antiferromagnetic"}, "notes_on_the_results": {"notes": ["Every transition is moved up by 1.27 eV, which makes the least direct gap 1.75 eV, as in HSE06. The band gap in HSE06 is 1.69 eV, and without phonons nothing is absorbed between the two.", "The transition across r²SCAN's least direct gap is weak: its Kane energy 2|p|²/m is 0.07 eV, as a mean over polarisations. No transition at that point up to 3.0 eV higher has a mean Kane energy of 1 eV. But absorption is strong just above that gap, so the transition across the least direct gap doesn't describe the edge.", "Some polarisation reaches 1 per μm at 1.75 eV, and at 1.87 eV all of them do, a spread of 0.12 eV. The first polarisation lies along b and the last perpendicular to the ab plane, 90° apart.", "Up to 9 eV, the mean ε₂, smoothed by 0.1 eV, has peaks of 6.9 at 1.9 eV, 0.83 at 2.8 eV and 7.0 at 5.4 eV.", "Light of 589 nm lies above the direct gap, so the index there is the real part of a complex one, which we haven't tested and which can change fast with the wavelength. The mean index doesn't rise from 656 nm to 486, where it is 2.89 and 1.90, so it has no Abbe number.", "The mean indices, the absorption, its onsets and the efficiency are from n and k averaged over the three principal polarisations, whose permittivities are the eigenvalues of the complex tensor. The electronic permittivity is the mean of those eigenvalues in the static limit, and so needn't be the mean index squared. At 589 nm the three polarisations have indices of 0.20, 0.80 and 2.18, and coefficients 4πk/λ of 32, 26 and 0.23 per μm. The onsets that are given for single polarisations are for linear ones, which needn't be these. Where the polarisations differ much, a real film or powder can be far from their mean, depending on its grains' size and orientation. For the first polarisation, ε₁ is negative, and a flat face would reflect 79% of the light, so the coefficient says how fast light dies away inside the crystal, and not how much of a beam is absorbed. Strong transitions at lower photon energies push at least one polarisation's ε₁ near or below zero there. Local fields and those transitions' lifetimes would move and weaken that resonance, so the values at this wavelength are only rough.", "Sunlight (AM1.5G) offers 22.8 mA/cm² above the band gap of 1.69 eV, of which a film 500 nm thick on a mirror, with no reflection at its front, absorbs 16.4 by direct transitions. With only the radiative loss of a perfect absorber with that gap, a film's efficiency would be 20.8%. That is as uncertain as the absorption near the edge.", "The shift exceeds the gap that it corrects, so the strength of the absorption near the edge is uncertain. Where that absorption is strong, the index is uncertain too, even at long wavelengths. In a magnet one shift for all transitions is crude, and those within an ion's own shell, which colour many such crystals, are missing. If p, d or f levels of Re form a band edge, spin–orbit coupling mixes them, which can brighten a weak or forbidden transition, though not one that parity forbids, and can shrink the spread between polarisations.", "HSE06 can hold up moments and open a false gap in a compound of a 4d or 5d metal that is really a metal, as many ruthenates and molybdates are.", "The remaining notes are on the crystal's structure and ground state.", "Without a U, the gap in r²SCAN of a compound with moments on an open d shell can be several times too narrow."]}, "run_times": {"this_property": ["HSE06 single point with band energies (24 atoms, 32 k-points, bands at 6 k-points, spin-polarised): 1.7 min on 16 vCPUs (Intel Xeon).", "r²SCAN single point with independent-particle optics (24 atoms, 225 k-points, 138 bands, k·p interpolation between the k-points, spin-polarised): 1.9 min on 16 vCPUs (Intel Xeon).", "r²SCAN single point with independent-particle optics (24 atoms, 225 k-points, 1 k-point for the optics, 37 empty bands, spin-polarised): 61 s on 16 vCPUs (Intel Xeon).", "Together these used 75 vCPU-minutes."]}}